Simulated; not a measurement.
{"series": "Competing phases: rutile TiO₂ with 1 N for O in 8 formula units, made neutral, in the lowest arrangement found, stress-free", "what_changes": "what makes it neutral", "about": "These values are gathered from the members' own records, and the series may have further members that aren't given here. A pair of members is compared in the methods that have both. The methods disagree on it if two put it in opposite orders, each by more than any stated margin, and it's otherwise too close to tell if one is within that margin. Signs are counted likewise. A percentage is null where the mean size is within the margin. Agreement between methods doesn't show that they're right.", "quantities": [{"quantity": "the anatase phase's energy over the rutile one's, in meV per formula unit", "methods_and_checks": ["DFT in VASP at 0 K, in small ordered cells, from structures that the learned potential PET-MAD proposed. Each functional has its own relaxations, but for HSE06, which is on the r²SCAN+rVV10 structures. Of the checks against measurements that bear on such cells, r²SCAN+rVV10 passed none and missed 1, as the members' records say. A doped cell is one arrangement in one shape of cell, either of which can decide the sign of a change. Every method here puts undoped anatase, brookite and α-PbO₂-type TiO₂ below rutile, though all three are measured to lie above it."], "members": [{"member": "1 F for O", "r²SCAN+rVV10": 1.5, "PBEsol": -55.0, "LDA": -29.9, "HSE06": -80.1}, {"member": "1 interstitial H", "r²SCAN+rVV10": -15.7, "PBEsol": -68.5, "LDA": -43.1, "HSE06": -97.2}], "agreement": {"margin": 1.5, "all methods": {"on_each_member's_sign": {"agree": 1, "disagree": 0, "too_close_to_tell": 1}, "on_each_pair's_order": {"agree": 1, "disagree": 0}}, "PBEsol against r²SCAN+rVV10": {"on_each_member's_sign": {"agree": 1, "disagree": 0, "too_close_to_tell": 1}, "on_each_pair's_order": {"agree": 1, "disagree": 0}, "mean_difference": -54.6, "mean_absolute_difference_as_percent_of_the_mean_size": 635.5, "mean_absolute_difference_in_changes_between_members_as_percent_of_their_mean_size": 21.5}, "LDA against r²SCAN+rVV10": {"on_each_member's_sign": {"agree": 1, "disagree": 0, "too_close_to_tell": 1}, "on_each_pair's_order": {"agree": 1, "disagree": 0}, "mean_difference": -29.4, "mean_absolute_difference_as_percent_of_the_mean_size": 341.9, "mean_absolute_difference_in_changes_between_members_as_percent_of_their_mean_size": 23.3}, "HSE06 against r²SCAN+rVV10": {"on_each_member's_sign": {"agree": 1, "disagree": 0, "too_close_to_tell": 1}, "on_each_pair's_order": {"agree": 1, "disagree": 0}, "mean_difference": -81.5, "mean_absolute_difference_as_percent_of_the_mean_size": 948.3, "mean_absolute_difference_in_changes_between_members_as_percent_of_their_mean_size": 0.6}}}]}